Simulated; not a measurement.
{"material": "amorphous La₀.₇Lu₀.₃O₁.₅ on 4H-SiC", "family": "amorphous insulators on GaN and silicon carbide", "design": {"channel": "4H-SiC", "host": "La", "guest": "Lu", "share": 0.3, "nitrogen": 0}, "what": "one periodic stack of amorphous La₀.₇Lu₀.₃O₁.₅ and 4H-SiC(0001), with two interfaces", "formula": "La24Lu10C120H24O63Si120", "method": "Quenched from the melt with the learned potential PET-MAD, and partly relaxed in r²SCAN with the channel's inner planes held. The barriers use this stack's line-up, HSE06 edges for the channel, and dielectric-dependent PBE0 edges for the vibrating glass. The channel is two mirrored halves, whose backs are capped with hydrogen and face each other across a gap.", "check_against_measurements": {"summary": "Barriers for holes were compared with 18 photoemission values from three groups, mostly of simple oxides on GaN. A change of insulator within one group's values was 0.63 eV off, against 1.03 eV for predicting no change, but among the metal oxides alone it was hardly better than predicting no change. Barriers for electrons failed the same check (1.6 eV off, no better than no change), and oxynitrides, the interface's own dipole and the other properties are unchecked.", "properties": {"barrier for holes": {"bar": "missed, with an error in a change of 0.63 eV, where 0.5 was allowed and predicting no change gives 1.03", "least_change_taken_as_resolved": "0.65 eV"}}, "failed": {"barrier for electrons": "an error in a change of 1.63 eV, against a bar of 0.50 and 1.60 for predicting no change"}}, "known_limit": "Against 12 measured cases on GaN and SiC, ten of this method's conduction edges were within about 0.8 eV, as often high as low. MgO's was about 3 eV too low, and that of an oxide of Al and Ti 1.5 eV too high. So a change in the barrier for electrons between insulators was no better than predicting none.", "caveats": ["By our own rule, a cell is partly crystallised if its cations' strongest Bragg peak is over half a perfect crystal's. Glassy ones have 0.15 to 0.4 of it, and some lie between.", "The hybrid's gaps of these glasses can miss those of real films by about 2 eV either way. Silica's is 9.9 eV against a measured 8.9 (Afanas'ev and Stesmans, 2000), and MgO's barriers on GaN are 2.3 eV for holes and 0.1 for electrons, against a measured 1.2 and 2.8 (Supardan and colleagues, 2019)."], "quench_ps": 13.8, "partly_crystallised": false, "strongest_bragg_peak_of_the_cations": 0.429, "barriers_ev": {"electrons": -0.182, "holes": 2.242}, "r2scan_gap_at_one_k_point_ev": 0.834, "largest_force_left_ev_angstrom": 0.58, "structure_from_learned_potential": {"lattice_angstrom": [[9.228, 5.328, 0.0], [-9.228, 5.328, 0.0], [0.0, 0.0, 45.908]], "sites_fractional": [["Si", 0.0013, 0.5066, 0.5965], ["Si", 0.1658, 0.833, 0.5986], ["Si", 0.9939, 0.996, 0.5981], ["Si", 0.1666, 0.3351, 0.5994], ["Si", 0.3356, 0.6673, 0.597], ["Si", 0.3338, 0.1655, 0.5966], ["Si", 0.5019, 0.4959, 0.597], ["Si", 0.6649, 0.8301, 0.5972], ["Si", 0.4997, 0.9996, 0.5987], ["Si", 0.6698, 0.3354, 0.597], ["Si", 0.832, 0.6655, 0.5921], ["Si", 0.8326, 0.1675, 0.5984], ["C", 0.1693, 0.6697, 0.5831], ["C", 0.3326, 0.998, 0.5837], ["C", 0.1637, 0.1655, 0.5846], ["C", 0.3341, 0.4985, 0.584], ["C", 0.5012, 0.8346, 0.5834], ["C", 0.501, 0.3311, 0.5827], ["C", 0.6649, 0.6653, 0.5823], ["C", 0.8312, 0.9995, 0.5837], ["C", 0.6661, 0.1661, 0.5839], ["C", 0.8333, 0.5, 0.5818], ["C", 0.0009, 0.834, 0.5832], ["C", 0.0003, 0.3356, 0.5844], ["Si", 0.1675, 0.6676, 0.5423], ["Si", 0.3333, 0.9993, 0.5426], ["Si", 0.1658, 0.1667, 0.5429], ["Si", 0.3329, 0.4992, 0.5427], ["Si", 0.5003, 0.8341, 0.5424], ["Si", 0.5, 0.3326, 0.5421], ["Si", 0.6661, 0.6664, 0.5415], ["Si", 0.8329, 0.0003, 0.5426], ["Si", 0.6662, 0.1661, 0.5427], ["Si", 0.8331, 0.4997, 0.5412], ["Si", 0.0006, 0.8338, 0.5419], ["Si", 0.0003, 0.3336, 0.5429], ["C", 0.1667, 0.5, 0.5285], ["C", 0.3333, 0.8333, 0.5285], ["C", 0.1667, 1.0, 0.5285], ["C", 0.3333, 0.3333, 0.5285], ["C", 0.5, 0.6667, 0.5285], ["C", 0.5, 0.1667, 0.5285], ["C", 0.6667, 0.5, 0.5285], ["C", 0.8333, 0.8333, 0.5285], ["C", 0.6667, 1.0, 0.5285], ["C", 0.8333, 0.3333, 0.5285], ["C", 0.0, 0.6667, 0.5285], ["C", 0.0, 0.1667, 0.5285], ["Si", 0.1667, 0.5, 0.4872], ["Si", 0.3333, 0.8333, 0.4872], ["Si", 0.1667, 1.0, 0.4872], ["Si", 0.3333, 0.3333, 0.4872], ["Si", 0.5, 0.6667, 0.4872], ["Si", 0.5, 0.1667, 0.4872], ["Si", 0.6667, 0.5, 0.4872], ["Si", 0.8333, 0.8333, 0.4872], ["Si", 0.6667, 1.0, 0.4872], ["Si", 0.8333, 0.3333, 0.4872], ["Si", 0.0, 0.6667, 0.4872], ["Si", 0.0, 0.1667, 0.4872], ["C", 0.1667, 0.6667, 0.4735], ["C", 0.3333, 0.0, 0.4735], ["C", 0.1667, 0.1667, 0.4735], ["C", 0.3333, 0.5, 0.4735], ["C", 0.5, 0.8333, 0.4735], ["C", 0.5, 0.3333, 0.4735], ["C", 0.6667, 0.6667, 0.4735], ["C", 0.8333, 0.0, 0.4735], ["C", 0.6667, 0.1667, 0.4735], ["C", 0.8333, 0.5, 0.4735], ["C", 0.0, 0.8333, 0.4735], ["C", 0.0, 0.3333, 0.4735], ["Si", 0.1667, 0.6667, 0.4324], ["Si", 0.3333, 0.0, 0.4324], ["Si", 0.1667, 0.1667, 0.4324], ["Si", 0.3333, 0.5, 0.4324], ["Si", 0.5, 0.8333, 0.4324], ["Si", 0.5, 0.3333, 0.4324], ["Si", 0.6667, 0.6667, 0.4324], ["Si", 0.8333, 0.0, 0.4324], ["Si", 0.6667, 0.1667, 0.4324], ["Si", 0.8333, 0.5, 0.4324], ["Si", 0.0, 0.8333, 0.4324], ["Si", 0.0, 0.3333, 0.4324], ["C", 1.0, 0.5, 0.4188], ["C", 0.1667, 0.8333, 0.4188], ["C", 0.0, 0.0, 0.4188], ["C", 0.1667, 0.3333, 0.4188], ["C", 0.3333, 0.6667, 0.4188], ["C", 0.3333, 0.1667, 0.4188], ["C", 0.5, 0.5, 0.4188], ["C", 0.6667, 0.8333, 0.4188], ["C", 0.5, 1.0, 0.4188], ["C", 0.6667, 0.3333, 0.4188], ["C", 0.8333, 0.6667, 0.4188], ["C", 0.8333, 0.1667, 0.4188], ["Si", 1.0, 0.5, 0.3776], ["Si", 0.1667, 0.8333, 0.3776], ["Si", 0.0, 0.0, 0.3776], ["Si", 0.1667, 0.3333, 0.3776], ["Si", 0.3333, 0.6667, 0.3776], ["Si", 0.3333, 0.1667, 0.3776], ["Si", 0.5, 0.5, 0.3776], ["Si", 0.6667, 0.8333, 0.3776], ["Si", 0.5, 1.0, 0.3776], ["Si", 0.6667, 0.3333, 0.3776], ["Si", 0.8333, 0.6667, 0.3776], ["Si", 0.8333, 0.1667, 0.3776], ["C", 0.1667, 0.6667, 0.3638], ["C", 0.3333, 0.0, 0.3638], ["C", 0.1667, 0.1667, 0.3638], ["C", 0.3333, 0.5, 0.3638], ["C", 0.5, 0.8333, 0.3638], ["C", 0.5, 0.3333, 0.3638], ["C", 0.6667, 0.6667, 0.3638], ["C", 0.8333, 0.0, 0.3638], ["C", 0.6667, 0.1667, 0.3638], ["C", 0.8333, 0.5, 0.3638], ["C", 0.0, 0.8333, 0.3638], ["C", 0.0, 0.3333, 0.3638], ["H", 0.1667, 0.6667, 0.3405], ["H", 0.3333, 0.0, 0.3405], ["H", 0.1667, 0.1667, 0.3405], ["H", 0.3333, 0.5, 0.3405], ["H", 0.5, 0.8333, 0.3405], ["H", 0.5, 0.3333, 0.3405], ["H", 0.6667, 0.6667, 0.3405], ["H", 0.8333, 0.0, 0.3405], ["H", 0.6667, 0.1667, 0.3405], ["H", 0.8333, 0.5, 0.3405], ["H", 0.0, 0.8333, 0.3405], ["H", 0.0, 0.3333, 0.3405], ["Si", 0.9981, 0.5006, 0.0007], ["Si", 0.1726, 0.8375, 0.9989], ["Si", 0.9923, 0.9949, 0.9994], ["Si", 0.1644, 0.3326, 0.9999], ["Si", 0.327, 0.6625, 0.0006], ["Si", 0.3368, 0.1716, 0.9981], ["Si", 0.5019, 0.5062, 0.9972], ["Si", 0.6586, 0.8402, 0.0005], ["Si", 0.5032, 0.0125, 0.0019], ["Si", 0.6704, 0.3401, 0.9995], ["Si", 0.8351, 0.6691, 1.0], ["Si", 0.8319, 0.1685, 0.9992], ["C", 0.1648, 0.668, 0.0138], ["C", 0.3333, 0.0056, 0.0137], ["C", 0.1644, 0.1646, 0.012], ["C", 0.3331, 0.4991, 0.0132], ["C", 0.4922, 0.8357, 0.0141], ["C", 0.5008, 0.3386, 0.0123], ["C", 0.6668, 0.6726, 0.0123], ["C", 0.8304, 0.0013, 0.0135], ["C", 0.6705, 0.1735, 0.0146], ["C", 0.8343, 0.504, 0.0143], ["C", 0.0028, 0.8348, 0.0131], ["C", 0.9996, 0.3342, 0.0137], ["Si", 0.1663, 0.6671, 0.0549], ["Si", 0.3329, 0.0011, 0.0548], ["Si", 0.1664, 0.1661, 0.0541], ["Si", 0.3336, 0.4995, 0.0545], ["Si", 0.4984, 0.8335, 0.0551], ["Si", 0.4999, 0.3344, 0.054], ["Si", 0.6664, 0.6673, 0.0542], ["Si", 0.833, 0.0003, 0.0547], ["Si", 0.6678, 0.1682, 0.0551], ["Si", 0.8334, 0.5006, 0.055], ["Si", 0.0008, 0.8336, 0.0545], ["Si", 0.9998, 0.3333, 0.0548], ["C", 0.1667, 0.5, 0.0684], ["C", 0.3333, 0.8333, 0.0684], ["C", 0.1667, 1.0, 0.0684], ["C", 0.3333, 0.3333, 0.0684], ["C", 0.5, 0.6667, 0.0684], ["C", 0.5, 0.1667, 0.0684], ["C", 0.6667, 0.5, 0.0684], ["C", 0.8333, 0.8333, 0.0684], ["C", 0.6667, 1.0, 0.0684], ["C", 0.8333, 0.3333, 0.0684], ["C", 0.0, 0.6667, 0.0684], ["C", 0.0, 0.1667, 0.0684], ["Si", 0.1667, 0.5, 0.1097], ["Si", 0.3333, 0.8333, 0.1097], ["Si", 0.1667, 1.0, 0.1097], ["Si", 0.3333, 0.3333, 0.1097], ["Si", 0.5, 0.6667, 0.1097], ["Si", 0.5, 0.1667, 0.1097], ["Si", 0.6667, 0.5, 0.1097], ["Si", 0.8333, 0.8333, 0.1097], ["Si", 0.6667, 1.0, 0.1097], ["Si", 0.8333, 0.3333, 0.1097], ["Si", 0.0, 0.6667, 0.1097], ["Si", 0.0, 0.1667, 0.1097], ["C", 0.1667, 0.6667, 0.1234], ["C", 0.3333, 0.0, 0.1234], ["C", 0.1667, 0.1667, 0.1234], ["C", 0.3333, 0.5, 0.1234], ["C", 0.5, 0.8333, 0.1234], ["C", 0.5, 0.3333, 0.1234], ["C", 0.6667, 0.6667, 0.1234], ["C", 0.8333, 0.0, 0.1234], ["C", 0.6667, 0.1667, 0.1234], ["C", 0.8333, 0.5, 0.1234], ["C", 0.0, 0.8333, 0.1234], ["C", 0.0, 0.3333, 0.1234], ["Si", 0.1667, 0.6667, 0.1645], ["Si", 0.3333, 0.0, 0.1645], ["Si", 0.1667, 0.1667, 0.1645], ["Si", 0.3333, 0.5, 0.1645], ["Si", 0.5, 0.8333, 0.1645], ["Si", 0.5, 0.3333, 0.1645], ["Si", 0.6667, 0.6667, 0.1645], ["Si", 0.8333, 0.0, 0.1645], ["Si", 0.6667, 0.1667, 0.1645], ["Si", 0.8333, 0.5, 0.1645], ["Si", 0.0, 0.8333, 0.1645], ["Si", 0.0, 0.3333, 0.1645], ["C", 1.0, 0.5, 0.1781], ["C", 0.1667, 0.8333, 0.1781], ["C", 0.0, 0.0, 0.1781], ["C", 0.1667, 0.3333, 0.1781], ["C", 0.3333, 0.6667, 0.1781], ["C", 0.3333, 0.1667, 0.1781], ["C", 0.5, 0.5, 0.1781], ["C", 0.6667, 0.8333, 0.1781], ["C", 0.5, 1.0, 0.1781], ["C", 0.6667, 0.3333, 0.1781], ["C", 0.8333, 0.6667, 0.1781], ["C", 0.8333, 0.1667, 0.1781], ["Si", 1.0, 0.5, 0.2194], ["Si", 0.1667, 0.8333, 0.2194], ["Si", 0.0, 0.0, 0.2194], ["Si", 0.1667, 0.3333, 0.2194], ["Si", 0.3333, 0.6667, 0.2194], ["Si", 0.3333, 0.1667, 0.2194], ["Si", 0.5, 0.5, 0.2194], ["Si", 0.6667, 0.8333, 0.2194], ["Si", 0.5, 1.0, 0.2194], ["Si", 0.6667, 0.3333, 0.2194], ["Si", 0.8333, 0.6667, 0.2194], ["Si", 0.8333, 0.1667, 0.2194], ["C", 0.1667, 0.6667, 0.2331], ["C", 0.3333, 0.0, 0.2331], ["C", 0.1667, 0.1667, 0.2331], ["C", 0.3333, 0.5, 0.2331], ["C", 0.5, 0.8333, 0.2331], ["C", 0.5, 0.3333, 0.2331], ["C", 0.6667, 0.6667, 0.2331], ["C", 0.8333, 0.0, 0.2331], ["C", 0.6667, 0.1667, 0.2331], ["C", 0.8333, 0.5, 0.2331], ["C", 0.0, 0.8333, 0.2331], ["C", 0.0, 0.3333, 0.2331], ["H", 0.1667, 0.6667, 0.2564], ["H", 0.3333, 0.0, 0.2564], ["H", 0.1667, 0.1667, 0.2564], ["H", 0.3333, 0.5, 0.2564], ["H", 0.5, 0.8333, 0.2564], ["H", 0.5, 0.3333, 0.2564], ["H", 0.6667, 0.6667, 0.2564], ["H", 0.8333, 0.0, 0.2564], ["H", 0.6667, 0.1667, 0.2564], ["H", 0.8333, 0.5, 0.2564], ["H", 0.0, 0.8333, 0.2564], ["H", 0.0, 0.3333, 0.2564], ["La", 0.6084, 0.2008, 0.8022], ["O", 0.131, 0.0171, 0.8975], ["O", 0.2419, 0.2174, 0.8451], ["Lu", 0.2435, 0.5972, 0.7287], ["O", 0.683, 0.7049, 0.6885], ["O", 0.634, 0.8545, 0.9655], ["Lu", 0.3177, 0.8179, 0.6621], ["O", 0.3386, 0.9845, 0.6947], ["La", 0.4057, 0.3331, 0.7414], ["La", 0.7304, 0.7674, 0.9333], ["O", 0.9775, 0.975, 0.6334], ["O", 0.1892, 0.8361, 0.963], ["O", 0.6717, 0.548, 0.7536], ["O", 0.53, 0.7837, 0.7721], ["La", 0.1513, 0.0774, 0.7982], ["O", 0.8436, 0.6722, 0.9643], ["La", 0.793, 0.4127, 0.733], ["O", 0.7437, 0.9504, 0.7331], ["Lu", 0.6295, 0.7107, 0.7335], ["Lu", 0.8398, 0.7626, 0.8605], ["La", 0.5345, 0.8539, 0.8705], ["O", 0.9965, 0.9235, 0.6933], ["O", 0.7895, 0.6282, 0.8996], ["O", 0.1811, 0.1093, 0.7451], ["La", 0.4387, 0.574, 0.6684], ["O", 0.3694, 0.6069, 0.852], ["O", 0.3538, 0.0449, 0.8076], ["O", 0.9469, 0.1461, 0.7879], ["La", 0.8528, 0.6099, 0.7994], ["La", 0.7462, 0.9062, 0.7978], ["O", 0.4945, 0.9973, 0.6346], ["O", 0.6629, 0.8131, 0.6323], ["O", 0.2829, 0.7982, 0.7479], ["La", 0.8809, 0.7206, 0.6631], ["O", 0.3022, 0.8355, 0.8534], ["O", 0.6077, 0.9842, 0.8224], ["O", 0.2105, 0.5962, 0.6852], ["O", 0.9961, 0.4982, 0.9648], ["La", 0.3393, 0.0727, 0.8689], ["O", 0.8323, 0.1673, 0.6338], ["O", 0.5563, 0.2173, 0.7526], ["O", 0.6801, 0.3497, 0.9647], ["O", 0.2661, 0.3654, 0.7874], ["Lu", 0.7135, 0.4243, 0.8776], ["O", 0.094, 0.2597, 0.9105], ["La", 0.1079, 0.861, 0.7287], ["Lu", 0.1495, 0.126, 0.9391], ["O", 0.9384, 0.615, 0.7026], ["O", 0.1224, 0.5489, 0.9093], ["La", 0.1404, 0.6012, 0.8587], ["O", 0.608, 0.3651, 0.8338], ["O", 0.1575, 0.8322, 0.6342], ["La", 0.0171, 0.1207, 0.8698], ["O", 0.9755, 0.9782, 0.9633], ["La", 0.9747, 0.1297, 0.7337], ["Lu", 0.0535, 0.3819, 0.786], ["Lu", 0.5709, 0.2019, 0.9324], ["O", 0.1652, 0.3375, 0.6353], ["O", 0.0478, 0.402, 0.7406], ["O", 0.6867, 0.3484, 0.632], ["O", 0.505, 0.5241, 0.9614], ["O", 0.6877, 0.6831, 0.8261], ["O", 0.8429, 0.3905, 0.7836], ["O", 0.3946, 0.3137, 0.6915], ["O", 0.3163, 0.6502, 0.9647], ["O", 0.786, 0.3153, 0.9058], ["La", 0.1622, 0.1376, 0.6659], ["O", 0.9133, 0.605, 0.8494], ["O", 0.1591, 0.3254, 0.9638], ["O", 0.7142, 0.2197, 0.699], ["O", 0.5179, 0.4941, 0.6318], ["O", 0.3383, 0.1655, 0.6319], ["O", 0.4721, 0.9882, 0.905], ["La", 0.3229, 0.495, 0.9281], ["O", 0.5036, 0.8401, 0.6897], ["O", 0.1393, 0.5886, 0.8064], ["O", 0.7856, 0.9033, 0.8845], ["La", 0.3501, 0.8145, 0.7992], ["O", 0.3411, 0.1739, 0.9618], ["Lu", 0.9563, 0.3281, 0.9341], ["La", 0.9824, 0.3837, 0.6668], ["La", 0.525, 0.215, 0.6661], ["O", 0.9642, 0.945, 0.8332], ["O", 0.502, 0.2804, 0.8954], ["La", 0.0119, 0.6706, 0.9325], ["O", 0.4111, 0.5509, 0.7245], ["O", 0.5115, 0.0366, 0.9666], ["O", 0.3427, 0.6735, 0.6321], ["O", 0.995, 0.5275, 0.6311], ["O", 0.9873, 0.1861, 0.6866], ["O", 0.4984, 0.7266, 0.9135], ["La", 0.4252, 0.4566, 0.8275], ["La", 0.7448, 0.9741, 0.6691], ["O", 0.8314, 0.1697, 0.9639], ["Lu", 0.4394, 0.8505, 0.9428], ["La", 0.5211, 0.9901, 0.7272], ["O", 0.9853, 0.8278, 0.7749]]}, "structure_after_r2scan": {"lattice_angstrom": [[9.228, 5.328, 0.0], [-9.228, 5.328, 0.0], [0.0, 0.0, 45.908]], "sites_fractional": [["Si", 0.0025, 0.5055, 0.5977], ["Si", 0.17, 0.8318, 0.5992], ["Si", 0.9955, 0.9958, 0.5988], ["Si", 0.169, 0.3323, 0.5992], ["Si", 0.337, 0.6642, 0.597], ["Si", 0.3376, 0.1646, 0.5967], ["Si", 0.501, 0.4931, 0.5964], ["Si", 0.6654, 0.8291, 0.5969], ["Si", 0.5008, 0.9976, 0.598], ["Si", 0.669, 0.3345, 0.5966], ["Si", 0.8321, 0.6643, 0.5879], ["Si", 0.8342, 0.1679, 0.5985], ["C", 0.1699, 0.6677, 0.5838], ["C", 0.3336, 0.9964, 0.5837], ["C", 0.1658, 0.1632, 0.585], ["C", 0.3345, 0.4965, 0.5836], ["C", 0.5016, 0.8324, 0.5832], ["C", 0.5016, 0.3301, 0.5822], ["C", 0.6653, 0.664, 0.5821], ["C", 0.8328, 0.9991, 0.5842], ["C", 0.6674, 0.1657, 0.584], ["C", 0.8351, 0.4993, 0.5821], ["C", 0.0019, 0.8324, 0.5843], ["C", 0.002, 0.3353, 0.5849], ["Si", 0.1679, 0.6671, 0.5427], ["Si", 0.3336, 0.9987, 0.5426], ["Si", 0.166, 0.1664, 0.5431], ["Si", 0.3327, 0.4985, 0.5426], ["Si", 0.5004, 0.8338, 0.5424], ["Si", 0.4997, 0.332, 0.5419], ["Si", 0.6655, 0.6661, 0.5409], ["Si", 0.8332, 0.0006, 0.5428], ["Si", 0.6661, 0.1658, 0.5427], ["Si", 0.8334, 0.499, 0.5409], ["Si", 0.0013, 0.834, 0.5417], ["Si", 0.0009, 0.3339, 0.5431], ["C", 0.1667, 0.5, 0.5285], ["C", 0.3333, 0.8333, 0.5285], ["C", 0.1667, 1.0, 0.5285], ["C", 0.3333, 0.3333, 0.5285], ["C", 0.5, 0.6667, 0.5285], ["C", 0.5, 0.1667, 0.5285], ["C", 0.6667, 0.5, 0.5285], ["C", 0.8333, 0.8333, 0.5285], ["C", 0.6667, 1.0, 0.5285], ["C", 0.8333, 0.3333, 0.5285], ["C", 0.0, 0.6667, 0.5285], ["C", 0.0, 0.1667, 0.5285], ["Si", 0.1667, 0.5, 0.4872], ["Si", 0.3333, 0.8333, 0.4872], ["Si", 0.1667, 1.0, 0.4872], ["Si", 0.3333, 0.3333, 0.4872], ["Si", 0.5, 0.6667, 0.4872], ["Si", 0.5, 0.1667, 0.4872], ["Si", 0.6667, 0.5, 0.4872], ["Si", 0.8333, 0.8333, 0.4872], ["Si", 0.6667, 1.0, 0.4872], ["Si", 0.8333, 0.3333, 0.4872], ["Si", 0.0, 0.6667, 0.4872], ["Si", 0.0, 0.1667, 0.4872], ["C", 0.1667, 0.6667, 0.4735], ["C", 0.3333, 0.0, 0.4735], ["C", 0.1667, 0.1667, 0.4735], ["C", 0.3333, 0.5, 0.4735], ["C", 0.5, 0.8333, 0.4735], ["C", 0.5, 0.3333, 0.4735], ["C", 0.6667, 0.6667, 0.4735], ["C", 0.8333, 0.0, 0.4735], ["C", 0.6667, 0.1667, 0.4735], ["C", 0.8333, 0.5, 0.4735], ["C", 0.0, 0.8333, 0.4735], ["C", 0.0, 0.3333, 0.4735], ["Si", 0.1667, 0.6667, 0.4324], ["Si", 0.3333, 0.0, 0.4324], ["Si", 0.1667, 0.1667, 0.4324], ["Si", 0.3333, 0.5, 0.4324], ["Si", 0.5, 0.8333, 0.4324], ["Si", 0.5, 0.3333, 0.4324], ["Si", 0.6667, 0.6667, 0.4324], ["Si", 0.8333, 0.0, 0.4324], ["Si", 0.6667, 0.1667, 0.4324], ["Si", 0.8333, 0.5, 0.4324], ["Si", 0.0, 0.8333, 0.4324], ["Si", 0.0, 0.3333, 0.4324], ["C", 1.0, 0.5, 0.4188], ["C", 0.1667, 0.8333, 0.4188], ["C", 0.0, 0.0, 0.4188], ["C", 0.1667, 0.3333, 0.4188], ["C", 0.3333, 0.6667, 0.4188], ["C", 0.3333, 0.1667, 0.4188], ["C", 0.5, 0.5, 0.4188], ["C", 0.6667, 0.8333, 0.4188], ["C", 0.5, 1.0, 0.4188], ["C", 0.6667, 0.3333, 0.4188], ["C", 0.8333, 0.6667, 0.4188], ["C", 0.8333, 0.1667, 0.4188], ["Si", 1.0, 0.5, 0.3776], ["Si", 0.1667, 0.8333, 0.3776], ["Si", 0.0, 0.0, 0.3776], ["Si", 0.1667, 0.3333, 0.3776], ["Si", 0.3333, 0.6667, 0.3776], ["Si", 0.3333, 0.1667, 0.3776], ["Si", 0.5, 0.5, 0.3776], ["Si", 0.6667, 0.8333, 0.3776], ["Si", 0.5, 1.0, 0.3776], ["Si", 0.6667, 0.3333, 0.3776], ["Si", 0.8333, 0.6667, 0.3776], ["Si", 0.8333, 0.1667, 0.3776], ["C", 0.1667, 0.6667, 0.3638], ["C", 0.3333, 0.0, 0.3638], ["C", 0.1667, 0.1667, 0.3638], ["C", 0.3333, 0.5, 0.3638], ["C", 0.5, 0.8333, 0.3638], ["C", 0.5, 0.3333, 0.3638], ["C", 0.6667, 0.6667, 0.3638], ["C", 0.8333, 0.0, 0.3638], ["C", 0.6667, 0.1667, 0.3638], ["C", 0.8333, 0.5, 0.3638], ["C", 0.0, 0.8333, 0.3638], ["C", 0.0, 0.3333, 0.3638], ["H", 0.1667, 0.6667, 0.3405], ["H", 0.3333, 0.0, 0.3405], ["H", 0.1667, 0.1667, 0.3405], ["H", 0.3333, 0.5, 0.3405], ["H", 0.5, 0.8333, 0.3405], ["H", 0.5, 0.3333, 0.3405], ["H", 0.6667, 0.6667, 0.3405], ["H", 0.8333, 0.0, 0.3405], ["H", 0.6667, 0.1667, 0.3405], ["H", 0.8333, 0.5, 0.3405], ["H", 0.0, 0.8333, 0.3405], ["H", 0.0, 0.3333, 0.3405], ["Si", 0.9963, 0.4951, 0.0007], ["Si", 0.1673, 0.8392, 0.9991], ["Si", 0.9924, 0.9962, 0.9998], ["Si", 0.1653, 0.3331, 0.0011], ["Si", 0.3272, 0.6624, 0.9999], ["Si", 0.3339, 0.1729, 0.9989], ["Si", 0.5052, 0.5054, 0.9996], ["Si", 0.6632, 0.837, 0.001], ["Si", 0.4992, 0.0062, 0.0007], ["Si", 0.6653, 0.3356, 0.9991], ["Si", 0.8396, 0.6664, 0.0006], ["Si", 0.8275, 0.1668, 0.9989], ["C", 0.1632, 0.6677, 0.0126], ["C", 0.3322, 0.0042, 0.0132], ["C", 0.163, 0.1646, 0.0131], ["C", 0.3344, 0.5006, 0.0136], ["C", 0.4944, 0.8335, 0.0134], ["C", 0.4997, 0.3368, 0.0133], ["C", 0.6714, 0.6717, 0.0131], ["C", 0.8303, 0.0021, 0.0134], ["C", 0.6656, 0.1692, 0.0139], ["C", 0.8324, 0.4983, 0.0141], ["C", 0.0011, 0.8354, 0.0139], ["C", 0.9974, 0.3309, 0.014], ["Si", 0.166, 0.6671, 0.0544], ["Si", 0.333, 0.0009, 0.0545], ["Si", 0.1659, 0.1657, 0.0545], ["Si", 0.3338, 0.5, 0.0548], ["Si", 0.4987, 0.8332, 0.0548], ["Si", 0.4999, 0.3337, 0.0544], ["Si", 0.6679, 0.6675, 0.0546], ["Si", 0.8331, 0.0008, 0.0547], ["Si", 0.6668, 0.1674, 0.0547], ["Si", 0.833, 0.4994, 0.0549], ["Si", 0.0005, 0.8338, 0.0548], ["Si", 0.9989, 0.3322, 0.0549], ["C", 0.1667, 0.5, 0.0684], ["C", 0.3333, 0.8333, 0.0684], ["C", 0.1667, 1.0, 0.0684], ["C", 0.3333, 0.3333, 0.0684], ["C", 0.5, 0.6667, 0.0684], ["C", 0.5, 0.1667, 0.0684], ["C", 0.6667, 0.5, 0.0684], ["C", 0.8333, 0.8333, 0.0684], ["C", 0.6667, 1.0, 0.0684], ["C", 0.8333, 0.3333, 0.0684], ["C", 0.0, 0.6667, 0.0684], ["C", 0.0, 0.1667, 0.0684], ["Si", 0.1667, 0.5, 0.1097], ["Si", 0.3333, 0.8333, 0.1097], ["Si", 0.1667, 1.0, 0.1097], ["Si", 0.3333, 0.3333, 0.1097], ["Si", 0.5, 0.6667, 0.1097], ["Si", 0.5, 0.1667, 0.1097], ["Si", 0.6667, 0.5, 0.1097], ["Si", 0.8333, 0.8333, 0.1097], ["Si", 0.6667, 1.0, 0.1097], ["Si", 0.8333, 0.3333, 0.1097], ["Si", 0.0, 0.6667, 0.1097], ["Si", 0.0, 0.1667, 0.1097], ["C", 0.1667, 0.6667, 0.1234], ["C", 0.3333, 0.0, 0.1234], ["C", 0.1667, 0.1667, 0.1234], ["C", 0.3333, 0.5, 0.1234], ["C", 0.5, 0.8333, 0.1234], ["C", 0.5, 0.3333, 0.1234], ["C", 0.6667, 0.6667, 0.1234], ["C", 0.8333, 0.0, 0.1234], ["C", 0.6667, 0.1667, 0.1234], ["C", 0.8333, 0.5, 0.1234], ["C", 0.0, 0.8333, 0.1234], ["C", 0.0, 0.3333, 0.1234], ["Si", 0.1667, 0.6667, 0.1645], ["Si", 0.3333, 0.0, 0.1645], ["Si", 0.1667, 0.1667, 0.1645], ["Si", 0.3333, 0.5, 0.1645], ["Si", 0.5, 0.8333, 0.1645], ["Si", 0.5, 0.3333, 0.1645], ["Si", 0.6667, 0.6667, 0.1645], ["Si", 0.8333, 0.0, 0.1645], ["Si", 0.6667, 0.1667, 0.1645], ["Si", 0.8333, 0.5, 0.1645], ["Si", 0.0, 0.8333, 0.1645], ["Si", 0.0, 0.3333, 0.1645], ["C", 1.0, 0.5, 0.1781], ["C", 0.1667, 0.8333, 0.1781], ["C", 0.0, 0.0, 0.1781], ["C", 0.1667, 0.3333, 0.1781], ["C", 0.3333, 0.6667, 0.1781], ["C", 0.3333, 0.1667, 0.1781], ["C", 0.5, 0.5, 0.1781], ["C", 0.6667, 0.8333, 0.1781], ["C", 0.5, 1.0, 0.1781], ["C", 0.6667, 0.3333, 0.1781], ["C", 0.8333, 0.6667, 0.1781], ["C", 0.8333, 0.1667, 0.1781], ["Si", 1.0, 0.5, 0.2194], ["Si", 0.1667, 0.8333, 0.2194], ["Si", 0.0, 0.0, 0.2194], ["Si", 0.1667, 0.3333, 0.2194], ["Si", 0.3333, 0.6667, 0.2194], ["Si", 0.3333, 0.1667, 0.2194], ["Si", 0.5, 0.5, 0.2194], ["Si", 0.6667, 0.8333, 0.2194], ["Si", 0.5, 1.0, 0.2194], ["Si", 0.6667, 0.3333, 0.2194], ["Si", 0.8333, 0.6667, 0.2194], ["Si", 0.8333, 0.1667, 0.2194], ["C", 0.1667, 0.6667, 0.2331], ["C", 0.3333, 0.0, 0.2331], ["C", 0.1667, 0.1667, 0.2331], ["C", 0.3333, 0.5, 0.2331], ["C", 0.5, 0.8333, 0.2331], ["C", 0.5, 0.3333, 0.2331], ["C", 0.6667, 0.6667, 0.2331], ["C", 0.8333, 0.0, 0.2331], ["C", 0.6667, 0.1667, 0.2331], ["C", 0.8333, 0.5, 0.2331], ["C", 0.0, 0.8333, 0.2331], ["C", 0.0, 0.3333, 0.2331], ["H", 0.1667, 0.6667, 0.2564], ["H", 0.3333, 0.0, 0.2564], ["H", 0.1667, 0.1667, 0.2564], ["H", 0.3333, 0.5, 0.2564], ["H", 0.5, 0.8333, 0.2564], ["H", 0.5, 0.3333, 0.2564], ["H", 0.6667, 0.6667, 0.2564], ["H", 0.8333, 0.0, 0.2564], ["H", 0.6667, 0.1667, 0.2564], ["H", 0.8333, 0.5, 0.2564], ["H", 0.0, 0.8333, 0.2564], ["H", 0.0, 0.3333, 0.2564], ["La", 0.6474, 0.1791, 0.8035], ["O", 0.1344, 0.9393, 0.8948], ["O", 0.2765, 0.2152, 0.8489], ["Lu", 0.2724, 0.5811, 0.729], ["O", 0.7176, 0.6991, 0.6899], ["O", 0.6533, 0.8461, 0.9652], ["Lu", 0.335, 0.8149, 0.6621], ["O", 0.3536, 0.9665, 0.6972], ["La", 0.4319, 0.3131, 0.7407], ["La", 0.7447, 0.7399, 0.9346], ["O", 0.9814, 0.975, 0.6345], ["O", 0.1679, 0.85, 0.9625], ["O", 0.6863, 0.5051, 0.7521], ["O", 0.5705, 0.6914, 0.7855], ["La", 0.2074, 0.0902, 0.8019], ["O", 0.8608, 0.6634, 0.9651], ["La", 0.8181, 0.393, 0.7349], ["O", 0.7577, 0.9207, 0.7435], ["Lu", 0.6647, 0.6836, 0.7364], ["Lu", 0.9236, 0.7748, 0.8672], ["La", 0.5877, 0.8457, 0.8709], ["O", 0.031, 0.9145, 0.697], ["O", 0.8231, 0.6127, 0.9025], ["O", 0.2074, 0.0897, 0.7482], ["La", 0.4776, 0.5925, 0.6683], ["O", 0.4282, 0.6214, 0.844], ["O", 0.4016, 0.048, 0.8158], ["O", 0.9946, 0.1346, 0.7899], ["La", 0.9176, 0.5869, 0.8065], ["La", 0.8059, 0.8787, 0.8], ["O", 0.4973, 0.993, 0.634], ["O", 0.6622, 0.8079, 0.6319], ["O", 0.3316, 0.78, 0.7518], ["La", 0.9199, 0.7114, 0.6666], ["O", 0.3458, 0.8214, 0.8567], ["O", 0.6507, 0.9612, 0.8211], ["O", 0.2401, 0.5946, 0.686], ["O", 0.9939, 0.4777, 0.9648], ["La", 0.3765, 0.056, 0.8691], ["O", 0.837, 0.1701, 0.6342], ["O", 0.5807, 0.1912, 0.7549], ["O", 0.6655, 0.3374, 0.9641], ["O", 0.3103, 0.3524, 0.7871], ["Lu", 0.7552, 0.4157, 0.8781], ["O", 0.1272, 0.2122, 0.914], ["La", 0.1407, 0.8471, 0.7327], ["Lu", 0.1548, 0.0448, 0.9377], ["O", 0.9713, 0.6062, 0.7053], ["O", 0.1547, 0.5134, 0.911], ["La", 0.1937, 0.5862, 0.8622], ["O", 0.6848, 0.3718, 0.8322], ["O", 0.1659, 0.8317, 0.6352], ["La", 0.0501, 0.1212, 0.8693], ["O", 0.9741, 0.977, 0.9638], ["La", 0.995, 0.098, 0.7352], ["Lu", 0.0931, 0.3635, 0.7864], ["Lu", 0.6389, 0.1878, 0.9328], ["O", 0.1687, 0.3288, 0.6352], ["O", 0.0874, 0.3817, 0.7413], ["O", 0.6884, 0.3531, 0.6314], ["O", 0.5223, 0.5249, 0.964], ["O", 0.7636, 0.678, 0.8327], ["O", 0.8824, 0.3679, 0.7841], ["O", 0.4122, 0.2922, 0.6916], ["O", 0.3188, 0.6528, 0.9639], ["O", 0.838, 0.3079, 0.9042], ["La", 0.1815, 0.1278, 0.6664], ["O", 0.977, 0.6005, 0.8559], ["O", 0.1636, 0.3338, 0.9655], ["O", 0.7299, 0.2039, 0.6995], ["O", 0.5175, 0.4905, 0.631], ["O", 0.3514, 0.1644, 0.6319], ["O", 0.5309, 0.9784, 0.9045], ["La", 0.3462, 0.4529, 0.9311], ["O", 0.5343, 0.8451, 0.6867], ["O", 0.1623, 0.5662, 0.8094], ["O", 0.8303, 0.8979, 0.8872], ["La", 0.405, 0.7728, 0.8028], ["O", 0.3307, 0.1818, 0.9631], ["Lu", 0.9965, 0.3101, 0.9356], ["La", 0.0203, 0.3829, 0.6661], ["La", 0.5454, 0.2035, 0.665], ["O", 0.0161, 0.9489, 0.8351], ["O", 0.5498, 0.2573, 0.8958], ["La", 0.0365, 0.6497, 0.9328], ["O", 0.4469, 0.5476, 0.7249], ["O", 0.5015, 0.014, 0.9648], ["O", 0.3453, 0.6652, 0.6322], ["O", 0.9933, 0.5238, 0.6327], ["O", 0.0049, 0.1738, 0.6883], ["O", 0.5151, 0.6907, 0.912], ["La", 0.5086, 0.4921, 0.8195], ["La", 0.7735, 0.9779, 0.6665], ["O", 0.8183, 0.1698, 0.9628], ["Lu", 0.4765, 0.8324, 0.9416], ["La", 0.5467, 0.983, 0.7264], ["O", 0.9958, 0.7974, 0.7769]]}, "definitions": "The barrier for holes is the channel's valence edge less the insulator's, and that for electrons is the insulator's conduction edge less the channel's. By our own rule, the glass's valence edge passes over one filled level for every 20 anions, which in oxides usually puts it 0.2 to 0.7 eV under the highest, and with nitrogen can put it further. Its conduction edge passes over up to as many empty levels that are spread over fewer than ten atoms.", "run_times": ["r²SCAN and HSE06 on the channel's crystal (8 atoms): 8 s on 16 vCPUs (Intel Xeon).", "melt, quench and vibrations of the glass with PET-MAD, 6 runs (90 atoms): 1,186 to 3,933 s each on 4 vCPUs (AMD EPYC).", "r²SCAN relaxation of the glass in the DFT code, 6 runs (90 atoms): 345 to 924 s each on 16 vCPUs (AMD EPYC, Intel Xeon).", "levels of the glass in the DFT code, once with HSE06 and twice with dielectric-dependent PBE0, 6 runs (90 atoms): 463 to 1,477 s each on 16 vCPUs (Intel Xeon).", "melt and quench of the insulator on the channel with PET-MAD, 10 runs (265 atoms): 1,082 to 1,375 s each on 16 vCPUs (AMD EPYC).", "r²SCAN relaxation of the stack in the DFT code, 10 runs (361 atoms): 305 to 690 s each on 16 vCPUs (Intel Xeon)."]}